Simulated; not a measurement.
{"formula": "PdIrVS4", "space_group": "Imma", "property": "relaxed structure and formation energy", "method": {"name": "r²SCAN", "program": "dft", "known_error": "On magnetic metals in our tests, it missed measured formation enthalpies by 0.08 eV per atom and volumes by 2% on average. Its competing phases and elements may have used any of our builds. Put on one zero, their energies agreed within 0.13 meV per atom in nine of ten, but about one magnetic run in fifty ended in another state."}, "notes": ["A learned potential took the relaxation's first steps, and DFT finished it. No distortion of lower symmetry was looked for, except any that an order of spins or orbitals brings, so the crystal may be unstable against one.", "The values with spin–orbit coupling rest on a further run, with no atom moved and the spins started along c. All the others leave it out.", "The hull is built from a list of measured and predicted phases of these elements, in the same method. Most of those were relaxed by a learned potential and then loosely by DFT, which in a few left the potential's cell as it was.", "In our tests the cohesive energies of 22 transition metals missed by 0.4 eV per atom on average, and a compound carries its elements' errors in proportion.", "The states at the Fermi level are averaged over about 0.1 eV.", "A label such as S1 counts that element's sites, in the structure's order.", "Our list of phases has no other structure of this formula, so none was compared.", "Without a U, r²SCAN can turn an insulating sulfide or selenide with moments into a metal, as r²SCAN did GaV₄S₈ in our tests, though most such metals had no gap in HSE06 either.", "r²SCAN can give a metal moments that are too large, or that the real one lacks, and can choose the wrong order."], "caution": "Some of these results are doubtful; see the notes after them.", "values": {"formation_energy_eV_per_atom": -0.667, "energy_above_hull_meV_per_atom": 95, "cohesive_energy_eV_per_atom": 4.63, "band_gap_eV": 0.0, "states_at_fermi_level_per_eV_per_atom": 0.53, "unenhanced_sommerfeld_coefficient_mJ_per_K2_per_mol_of_atoms": 1.24, "density_g_per_cm3": 6.46, "volume_Å3_per_atom": 17.53, "magnetic_order": "ferromagnetic", "kind_of_order_is_decided_in_this_method": false, "net_moment_μB_per_formula_unit": 1.7, "formation_energy_with_spin_orbit_eV_per_atom": -0.668, "band_gap_with_spin_orbit_eV": 0.0, "states_at_fermi_level_with_spin_orbit_per_eV_per_atom": 0.53, "dimensions_of_bonding": 3, "is_polar": false, "nearest_neighbours_Å": {"Pd–S": 2.32, "Ir–S": 2.38, "V–S": 2.41}, "neighbours": {"Pd": "4 S (2 at 2.32 and 2 at 2.35 Å) [PdS₄ tetrahedron, angles 104 to 121°]", "Ir": "6 S at 2.38 Å [IrS₆ octahedron, angles 78 to 102°]", "V": "6 S (4 at 2.41 and 2 at 2.42 Å) [VS₆ octahedron, angles 86 to 94°]", "S1": "1 Pd at 2.35 Å, 1 Ir at 2.38 Å and 2 V at 2.41 Å", "S2": "1 Pd at 2.32 Å, 2 Ir at 2.38 Å and 1 V at 2.42 Å"}, "shortest_distances_of_other_pairs_Å": {"Ir–V": 3.48, "V–V": 3.52, "Ir–Ir": 3.69, "Pd–V": 3.97, "Pd–Ir": 3.98}, "lowest_mixture_of_other_formulas": [{"formula": "V3S4", "space_group": "C2/m", "share_of_atoms": 0.333, "formation_energy_eV_per_atom": -1.304, "structure_is_from": "the Materials Project"}, {"formula": "PdS", "space_group": "P4_2/m", "share_of_atoms": 0.286, "formation_energy_eV_per_atom": -0.467, "structure_is_from": "the Materials Project"}, {"formula": "Ir2S3", "space_group": "Pbcn", "share_of_atoms": 0.238, "formation_energy_eV_per_atom": -0.505, "structure_is_from": "the Materials Project"}, {"formula": "IrS2", "space_group": "Pnma", "share_of_atoms": 0.143, "formation_energy_eV_per_atom": -0.52, "structure_is_from": "the Materials Project"}], "energy_above_that_mixture_meV_per_atom": 95}, "structure": {"cell": {"a": 7.04, "b": 7.375, "c": 9.456}, "sites": [["Pd", "4e", 0, 0.25, 0.6265], ["Ir", "4a", 0, 0, 0], ["V", "4c", 0.25, 0.25, 0.25], ["S", "8h", 0, 0.0274, 0.2508], ["S", "8i", 0.2139, 0.25, -0.005]], "relaxed_in": "r²SCAN", "before_relaxation": {"source": "a calculated one from the Alexandria database", "space_group": "Imma", "cell": {"a": 6.806, "b": 7.332, "c": 9.969}, "sites": [["Pd", "4e", 0, 0.25, 0.6339], ["Ir", "4a", 0, 0, 0], ["V", "4c", 0.25, 0.25, 0.25], ["S", "8h", 0, 0.0207, 0.2399], ["S", "8i", 0.226, 0.25, 0.0085]]}}, "notes_on_the_results": {"notes": ["Through its 4 S, Pd shares corners with 6 Ir and 6 V. Through its 6 S, Ir shares edges with 2 Ir and 4 V, and corners with 6 Pd. Through its 6 S, V shares edges with 4 Ir and 2 V, and corners with 6 Pd.", "The formation energy is relative to fcc Pd (ferromagnetic in r²SCAN, unlike the real metal; the moments lower that metal by about 10 meV per Pd atom), fcc Ir, bcc V and orthorhombic S₈.", "The magnetic order is undecided, since the lowest states are too close to rank with confidence."]}, "run_times": {"relaxation_and_ground_state": ["The learned potential PET-OMat, first guess at the structure, which DFT may not use (14 atoms): 14 s on 4 vCPUs (AMD EPYC).", "r²SCAN single point, 2 runs (14 atoms): 12 s (192 k-points, light settings) and 15 s (48 k-points, spin-polarised) on 4 vCPUs (AMD EPYC).", "r²SCAN single point, 17 runs (spin-polarised): from 10 s (14 atoms, 192 k-points, light settings) to 2.5 min (56 atoms, 128 k-points) on 16 vCPUs (AMD EPYC), summing to 9.8 min.", "r²SCAN relaxation, 3 runs (spin-polarised): from 24 s (14 atoms, 192 k-points, 5 steps) to 2.1 min (56 atoms, 48 k-points, 6 steps) on 16 vCPUs (AMD EPYC), summing to 3.0 min.", "r²SCAN single point with band energies (14 atoms, 8×8×8 k-mesh, bands at 176 k-points, spin-polarised): 35 s on 16 vCPUs (AMD EPYC).", "r²SCAN single point with density of states (14 atoms, 75 k-points, 600-point k-mesh for the density of states, spin-polarised): 17 s on 16 vCPUs (AMD EPYC).", "r²SCAN+SOC single point with density of states (14 atoms, 75 k-points, 600-point k-mesh for the density of states): 45 s on 16 vCPUs (AMD EPYC).", "Together these used 3.9 vCPU-hours."]}}